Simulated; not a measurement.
{"formula": "VRuSb", "space_group": "F-43m", "property": "point defect", "of": {"defect": "N on Sb's site"}, "method": {"name": "r²SCAN supercell at one k-point, searched from several starting structures in PBEsol, corrected for its size, and set against HSE06's band edges", "program": "VASP 6.6.1, with our DFT code for the band edges and the permittivity, and pydefect 0.10.1 for the correction"}, "notes": ["N₂ is taken as no richer than at 1000 K and 1 bar, and all else is at 0 K."], "caution": "Some of these results are doubtful; see the notes after them.", "structure": {"cell": {"a": 6.007}, "sites": [["V", "4a", 0, 0, 0], ["Ru", "4c", 0.25, 0.25, 0.25], ["Sb", "4b", 0.5, 0.5, 0.5]], "relaxed_in": "r²SCAN", "starting_structure": "a calculated one from the Materials Project"}, "values": {"host_band_gap_eV": 1.16, "stable_charges": null, "transition_levels": [{"charges": "+4/+3", "above_valence_band_eV": 0.08, "below_conduction_band_eV": 1.08}, {"charges": "+3/+2", "above_valence_band_eV": null, "below_conduction_band_eV": null}], "formation_energy_with_fermi_level_at_valence_band_top_eV": {"+4": 4.43, "+3": 4.51, "+2": null}, "formation_energy_with_fermi_level_in_mid_gap_eV": 6.26, "growth_for_these_energies": {"favours_the_defect": "most", "chemical_potentials_from_elements_at_0_K_eV": {"N": -2.42, "Sb": -0.3}, "in_equilibrium_with": ["the phases into which the crystal would decompose, in its place", "solid RuSb₂ from the Materials Project", "solid V₂Ru from OQMD", "solid V₂N from the Materials Project", "solid V₅Ru₃ from Alexandria"]}, "unpaired_electrons": {"+4": 0, "+3": 1}}, "ground_state": {"method": "r²SCAN", "program": "our DFT code", "energy_above_hull_meV_per_atom": 14, "magnetic_order": "none"}, "notes_on_the_results": {"notes": ["Charges from +4 to −2 were calculated, in a supercell of 48 atoms whose images lie 10.4 Å apart. There, at one mean-value k-point, away from Γ, VASP relaxed 28 defect structures with PBEsol, and then, with r²SCAN, the best at each charge that the defect held. A relaxation stops, often at its first step in the second functional, once it is predicted to gain under 4 meV more in the first or 8 meV in the second, and that gain is counted. One that runs out of steps may have up to 50 meV left. The size correction (after Kumagai and Oba) uses a static permittivity of 49.", "Aligned by the mean electrostatic potential, HSE06's valence-band top lies 0.28 eV below r²SCAN's, and its conduction-band bottom 0.45 eV above r²SCAN's, whose gap is 0.44 eV with the supercell's settings. These values leave out spin–orbit coupling, which narrows the ground state's gap by 0.03 eV. Unless it is said below, a deep level stays put while those edges move, so its depth changes by that edge's shift.", "The level (+3/+2) isn't given: a further electron may well be held like the one before it, but this method can't show how deeply.", "At a charge of −1, with one unpaired electron and 39% of the atoms' spin on one V, it has 2 V at 1.92 Å and 2 Ru at 2.06 to 2.12 Å, where Sb had 4 Ru at 2.60 Å and 6 V at 3.00 Å (of which 4 V are now 3.21 to 4.26 Å away and 2 Ru are now 3.08 to 3.61 Å away), and lies 1.4 Å off the site, and one Ru atom has moved 0.8 Å towards the defect's site. At a charge of +3, with one unpaired electron and 50% of the atoms' spin on one V, it has 3 V at 1.89 to 3.16 Å and 3 Ru at 1.95 to 2.13 Å, where Sb had 4 Ru at 2.60 Å and 6 V at 3.00 Å (of which 3 V are now 3.34 to 4.16 Å away and 1 Ru is now 3.42 Å away), and lies 1.2 Å off the site, and one Ru atom has moved 1.3 Å towards the defect's site. At a charge of +4, it has 3 Ru at 1.99 Å and 3 V at 2.22 to 3.07 Å, where Sb had 4 Ru at 2.60 Å and 6 V at 3.00 Å (of which 3 V are now 3.24 to 3.83 Å away and 1 Ru is now 3.05 Å away), and lies 0.8 Å off the site, and one Ru atom has moved 1.1 Å towards the defect's site.", "These energies put the crystal 14 meV per atom above its competing phases of other formulas, which is within the functional's error, so it is taken as level with them, which narrows the chemical potentials' range or fixes them.", "The following capture's numbers are only for information, and aren't settled, since the energy of one of its two charges isn't. At a charge of 0 the defect can capture an electron from the conduction-band bottom, which frees 0.62 eV. The atoms then move, by 2.4 amu^½ Å in mass-weighted distance, and give 0.16 eV to phonons, so the emission peaks at 0.46 eV. Of that relaxation, 0.04 eV is the correction for the cell's size, mostly for the ions' polarisation beyond it. The motion and its forces are only those within the cell. By the forces that set off that motion, the phonons' mean energy is 29 meV, and so the Huang–Rhys factor is 5.6. That makes the band 0.16 eV wide at half its height in the cold, and 0.22 eV at 300 K. The two states' parabolas cross 0.34 eV up, which is the classical barrier to capture without light. Any error in HSE06's gap passes into these energies. This capture is at the level (0/−1), 0.54 eV above the valence-band top and 0.62 eV below the conduction-band bottom. That isn't among the levels above, since the state at a charge of 0 misses being stable by 0.07 eV where it comes nearest. In that state, it has 2 V at 1.89 to 1.94 Å and 2 Ru at 2.07 Å, where Sb had 4 Ru at 2.60 Å and 6 V at 3.00 Å (of which 4 V are now 3.24 to 4.25 Å away and 2 Ru are now 2.94 to 3.68 Å away), and lies 1.4 Å off the site, and one Ru atom has moved 0.8 Å towards the defect's site.", "That near the valence-band top, and at so high a charge, (+4/+3) may not lie in the gap at all, given the error of the correction for the cell's size.", "These further numbers aren't settled. By r²SCAN's own states, at +4, +3, +2, +1, 0, −1 and −2, (+3/−1) lies 0.56 eV below the conduction-band bottom, and (+3/+2) lies 0.59 eV inside the conduction band. A carrier in a wide orbital is counted from its band edge there, and moves with it from r²SCAN to HSE06. The energy of so spread a hole depends on the cell. At its one k-point, the perfect crystal's highest filled level lies 0.25 eV below the valence-band top.", "Whether a charge more negative than +2 is stable isn't known, since that turns on an energy that this method can't give.", "These numbers aren't settled, and are only for information. The charges that came out stable are +4, +3 and −1. With the Fermi level at the valence-band top, the formation energy came out at 5.63 eV or less at a charge of +2, 6.34 eV at +1, 6.39 eV at 0, 6.93 eV at −1 and 8.82 eV at −2. A bound isn't a run's energy, but that of the next charge with a weakly bound carrier added. Counted from the valence-band top, the runs put the level (+3/−1) at 0.60 eV.", "The level (+4/+3) lies inside r²SCAN's own valence band, and would leave the gap if it moved with that edge to HSE06's. An electron that might trap itself beside it wasn't sought. Only the nearest neighbours are listed, so longer bonds may be left out.", "The remaining notes are on the crystal's structure and ground state.", "In r²SCAN, a gap as narrow as this crystal's is often half the real one, or less."], "on_the_method": {"known_error": "This sort of defect wasn't checked systematically, but donors' levels deeper than 0.1 eV were 0.4 eV from measured ones on average, and anion vacancies' 0.6 eV; formation energies were 0.5 eV off for Schottky and Frenkel pairs, nearly all in halides, and a like calculation of neutral oxygen vacancies was 0.8 eV off."}}, "run_times": {"this_property": ["Our DFT code, r²SCAN single point (3 atoms, 6×6×6 k-mesh): 3 s on 4 vCPUs (AMD EPYC).", "Our DFT code, HSE06 single point with band energies (3 atoms, 7×7×7 k-mesh, bands at 7 k-points): 32 s on 16 vCPUs (AMD EPYC).", "Our DFT code, r²SCAN single point with band energies (3 atoms, 7×7×7 k-mesh, bands at 4 k-points): 3 s on 4 vCPUs (AMD EPYC).", "Our DFT code, r²SCAN DFPT Γ-point phonons, permittivity and Born charges with their ground state (3 atoms, 432 k-points, further k-points of its own for the field's response): 19 s on 4 vCPUs (AMD EPYC).", "pydefect, finite-size charge corrections, 32 runs: 1 to 3 s each on 4 vCPUs (AMD EPYC), summing to 66 s.", "Its runs, timed or not, include those on the perfect crystal, and any on an element, but not those behind its hull of competing phases."]}}